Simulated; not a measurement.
{"formula": "BaNiRuP2", "space_group": "I-4m2", "property": "magnetic moments under pressure", "method": {"name": "r²SCAN, from cells of slightly less and more volume with the shape and atoms relaxed, at 0 K", "program": "dft", "known_error": "In our tests of r²SCAN on three strongly magnetic metals, the net moment's fall with pressure was within 12% of the measured one in two of them, but three times too small in YFe₂, and in 29 crystals whose d ln m/d ln V was 1 or more, another meta-GGA found no magnetic order in half, and typically differed by a factor of two in the rest."}, "caution": "The crystal's structure or ground state is in some doubt; see the notes after the results.", "values": {"log_moment_slope_with_log_volume": 5.37, "hydrostatic_bulk_modulus_GPa": 86.2}, "structure": {"cell": {"a": 3.872, "c": 12.713}, "sites": [["Ba", "2a", 0, 0, 0], ["Ni", "2c", 0, 0.5, 0.25], ["Ru", "2d", 0, 0.5, 0.75], ["P", "4e", 0, 0, 0.346]], "relaxed_in": "r²SCAN", "starting_structure": "a calculated one from the Alexandria database"}, "ground_state": {"method": "r²SCAN", "program": "dft", "energy_above_hull_meV_per_atom": 37, "magnetic_order": "ferromagnetic", "kind_of_order_is_decided_in_this_method": false}, "notes_on_the_results": {"notes": ["With 2% less and more volume (steps of 0.02 in ln V), and the shape and atoms relaxed, in the same magnetic order, the pressure changes by +1.79 and −1.66 GPa, which is a bulk modulus of 86.2 GPa. Each 1% of volume changes a by 0.31% and c by 0.38%.", "The integral of the spin density's size, which is 0.12 μB per atom, changes by −11.89% when squeezed and by +9.61% when stretched, so d ln m/d ln V is 5.37. The net moment changes by −0.063 and +0.051 μB per formula unit.", "The remaining notes are on the crystal's structure and ground state.", "The magnetic order is undecided, since the lowest states are too close to rank with confidence. DFT often gives a metal weak moments that the real one lacks, so this one's may not be real."]}, "run_times": {"this_property": ["r²SCAN relaxation in a fixed cell, 7 runs (5 atoms, 972 k-points, spin-polarised): from 9 s to 24 s (both of those: 2 steps) on 16 vCPUs, summing to 1.8 min."]}}